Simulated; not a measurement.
{"formula": "CsBa2BiO5", "space_group": "Immm", "property": "electric field gradients and quadrupole couplings", "method": {"name": "r²SCAN", "program": "dft", "known_error": "In our tests on 74 crystals, 83 quadrupole couplings of various elements lay typically 10% from the measured ones, and within 25% four times in five, though small ones can be far off."}, "notes": ["The gradients are for atoms at rest. Vzz is the tensor's principal value of largest size. A coupling is the size of eQVzz/h, for the isotope's tabulated quadrupole moment Q (Stone, IAEA, INDC(NDS)-0833, 2021, and for Bi arXiv:2503.19488). A site's number counts its element's sites in the structure's order. The gradients are calculated with harder PAW data than usual, which can change the gradients at elements other than Bi by about a tenth.", "Spin–orbit coupling is left out, which can move the gradients at and beside Bi. In our tests it moved some heavy elements' by next to nothing, and Bi's in Bi₂Se₃ by over half.", "The remaining notes are on the crystal's structure and ground state.", "The gap in r²SCAN is typically 20 to 30% too narrow, by our tests."], "structure": {"cell": {"a": 4.344, "b": 6.692, "c": 12.056}, "sites": [["Cs", "2a", 0, 0, 0], ["Ba", "4j", 0.5, 0, 0.2745], ["Bi", "2c", 0.5, 0.5, 0], ["O", "2d", 0.5, 0, 0.5], ["O", "8l", 0, 0.2117, 0.3698]], "relaxed_in": "r²SCAN", "starting_structure": "a guess, made by putting other elements into another crystal's structure, and relaxing or resizing it with learned potentials"}, "values": {"sites": {"Cs": {"Vzz_1e21_V_per_m2": 18.1, "asymmetry": 0.32, "isotope": "133Cs", "quadrupole_coupling_size_MHz": 1.5, "highest_NQR_line_MHz": 0.319}, "Ba": {"Vzz_1e21_V_per_m2": 7.6, "asymmetry": 0.68, "isotope": "137Ba", "quadrupole_coupling_size_MHz": 43.4, "highest_NQR_line_MHz": 23.3}, "Bi": {"Vzz_1e21_V_per_m2": 33.5, "asymmetry": 0.48, "Vzz_axis": "along a (towards a neighbouring O)", "isotope": "209Bi", "quadrupole_coupling_size_MHz": 342, "highest_NQR_line_MHz": 55.9}, "O1": {"Vzz_1e21_V_per_m2": 12.8, "asymmetry": 0.04, "isotope": "17O", "quadrupole_coupling_size_MHz": 7.94, "highest_NQR_line_MHz": 2.38}, "O2": {"Vzz_1e21_V_per_m2": 10.5, "asymmetry": 0.11, "isotope": "17O", "quadrupole_coupling_size_MHz": 6.51, "highest_NQR_line_MHz": 1.95}}}, "ground_state": {"method": "r²SCAN", "program": "dft", "energy_above_hull_meV_per_atom": 0, "magnetic_order": "none"}, "notes_on_the_results": {"notes": ["By Löwdin's projections, Bi's p orbital along the axis of Vzz holds 0.55 electrons, and the two across it 0.58 each on average. These counts move charge from anions to cations, so they compare only between sites with like neighbours, and to about 0.03 electron. In our tests an imbalance of under 0.2 electron followed the gradient poorly."]}, "run_times": {"this_property": ["r²SCAN single point with electric field gradients (9 atoms, 243 k-points, 800 eV cutoff): 33 s on 4 vCPUs (Intel Xeon).", "r²SCAN single point (9 atoms, 243 k-points): 22 s on 4 vCPUs (Intel Xeon).", "Together these used 3.7 vCPU-minutes."]}}